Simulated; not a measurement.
{"formula": "Sr2In3Sn2", "space_group": "C2/m", "property": "optical response and colour of a metal", "method": {"name": "r²SCAN", "program": "dft", "known_error": "In our tests on 21 metals, its reflectance near 633 nm missed the measured one by 4 percentage points in the median, but by 19 to 28 in copper, TiN and AuAl₂, and in an earlier test by 38 in VN."}, "notes": ["The spectrum is that of independent particles, without local fields or spin–orbit coupling. The free electrons' damping isn't calculated, but taken as 0.1 eV. The transitions between bands are smeared by 0.1 eV, and their lifetimes, which would smooth peaks and dips, are left out.", "A reflectance is a flat surface's at normal incidence, and the colour is that of its mirror reflection in daylight. They and ε are means over polarisations. The film is free-standing and has that mean ε, and the sunlight is AM1.5G. The sphere is far smaller than the wavelength, and a value for a range is a mean over photon energy.", "The lowest plasmon is taken as the first energy at which ε₁ rises through zero with an ε₂ under 2, or under 5 if that zero is sharp. The strongest peak of energy loss can lie far higher. Over 8 eV ε₁ often grazes zero, so the plasmon can be many eV wide, and another zero could have counted. Its energy hasn't been tested against measurement.", "The remaining notes are on the crystal's structure and ground state.", "r²SCAN puts grey tin, the reference for Sn, about 0.1 eV per atom too far below white tin, the metal (against the real difference in Mehl et al., arXiv:2010.07168). So a metal's formation energy can be about 0.1 eV too high for each Sn atom, as our fit to measured intermetallics also finds, with a wide scatter. That changes its energy above the hull only where elemental Sn is a competing phase."], "values": {"unscreened_plasma_energy_of_free_electrons_eV": 4.3, "least_unscreened_plasma_energy_over_polarisations_eV": 3.65, "polarisation_of_plasmon_and_onset": "in the direction in which the crystal conducts best", "lowest_plasmon_eV": 11.33, "interband_onset_eV": null, "reflectance_percent": {"450 nm": 61, "550 nm": 65, "633 nm": 64, "650 nm": 64}, "permittivity_at_633_nm": {"ε1": -9.6, "ε2": 23}, "interband_ε2": {"0.5 eV": 70, "0.75 eV": 49, "1 eV": 43, "1.25 eV": 34, "1.5 eV": 25, "2 eV": 22, "3 eV": 10, "5 eV": 4.4}, "plasmonic_quality_−ε1/ε2_at_633_nm": 0.42, "colour_CIELAB": {"L*": 84, "a*": -1, "b*": 3, "C*": 4}, "sunlight_absorbed_by_an_opaque_piece_percent": 34, "daylight_through_a_10_nm_film_percent": 23, "width_of_hyperbolic_range_eV": 0.0, "absorption_of_a_small_sphere_in_water_um2_per_um3": {"400 to 700 nm": 17, "700 to 1350 nm": 4.8}, "mean_interband_ε2_from_800_to_2500_nm": 43}, "structure": {"cell": {"a": 11.763, "b": 4.684, "c": 7.838, "beta": 99.94}, "sites": [["Sr", "4i", 0.3831, 0, 0.6851], ["In", "2a", 0, 0, 0], ["In", "4i", 0.3069, 0, 0.1251], ["Sn", "4i", 0.098, 0, 0.6371]], "relaxed_in": "r²SCAN", "starting_structure": "a calculated one from the Alexandria database"}, "ground_state": {"method": "r²SCAN", "program": "dft", "energy_above_hull_meV_per_atom": 97, "magnetic_order": "none"}, "notes_on_the_results": {"notes": ["The free electrons' plasma energy is 4.30 eV (4.6 along b, 4.6 at 24° from a and 3.6 at 14° from c). The plasmon is given for light polarised in the direction in which the crystal conducts best. With the transitions between bands, the lowest plasmon lies at 11.33 eV, where that polarisation's ε₁ rises through zero and ε₂, with the free electrons' part, is 0.25.", "For light polarised in the direction in which the crystal conducts best, the ε₂ of the transitions between bands is already over 1 at 0.3 eV, the lowest energy that is looked at, so no onset is given. A clear window, in which it stays under 1 just above the plasmon, is looked for only where the plasmon lies under 5 eV.", "At 633 nm, by axis, ε is −14 + 27i at 42° from c, −9.2 + 24i along b and −5.8 + 17i at 32° from a. Depending on the polarisation, the reflectance runs from 59 to 69%, a contrast of 10 points.", "The absorption of a small sphere of it in water has no strong, clear peak between 0.5 and 5 eV, but rises to 125 μm² per μm³ by 5 eV. The sphere's plasmon needs ε₁ near −3.5 and a small ε₂.", "The remaining notes are on the crystal's structure and ground state.", "Another structure of this formula, one from Alexandria in space group C2/m too but with its atoms arranged differently, lies 54 meV per atom below the crystal."]}, "run_times": {"this_property": ["r²SCAN single point with independent-particle optics (7 atoms, 300 k-points, 113 bands, k·p interpolation between the k-points): 3.2 min on 4 vCPUs (Intel Xeon)."]}}